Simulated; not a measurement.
{"formula": "BaBeF4", "space_group": "Pnma", "property": "infrared spectrum", "method": {"name": "r²SCAN, from the harmonic vibrations at Γ and the Born charges", "program": "dft", "known_error": "In our tests of r²SCAN on 200 measured infrared and Raman lines of 41 crystals, half of the frequencies were within 1.6% and nine in ten within 7%, soft ones worst, but no intensity was compared with a measurement."}, "notes": ["By symmetry, the optical modes are 11Ag + 7B1g + 11B2g + 7B3g, seen in Raman spectra alone; 10B1u + 6B2u + 10B3u, seen in infrared spectra alone; and 7Au, seen in neither.", "Only a few kinds of bond are examined in naming a mode's motion, so it may also stretch others.", "The lines are at their harmonic, transverse frequencies. Stability away from Γ wasn't calculated. Intensities are areas, averaged over directions and for a mole of the formula as it's written. A relative one has the largest as 100, and is null where symmetry forbids the line. Brackets give the direction of the field that is absorbed. Only the main shares of the kinetic energy are given.", "The remaining notes are on the crystal's structure and ground state.", "The gap of a halide in r²SCAN is typically 25 to 35% too narrow, by our tests."], "caution": "Some of these results are doubtful; see the notes after them.", "values": {"infrared_active_lines": 26, "strongest_line_cm-1": 802, "its_intensity_km_per_mol": 477, "total_intensity_km_per_mol": 1985, "highest_polar_longitudinal_frequency_cm-1": 950, "lines": [{"frequency_cm-1": 21, "symmetry": "B2u (∥ b)", "relative_intensity": 13, "raman_active": false, "kinetic_energy": "F 80%, Ba 18%"}, {"frequency_cm-1": 35, "symmetry": "Ag", "relative_intensity": null, "raman_active": true, "kinetic_energy": "F 80%, Ba 18%"}, {"frequency_cm-1": 41, "symmetry": "B3g", "relative_intensity": null, "raman_active": true, "kinetic_energy": "Ba 73%, F 27%"}, {"frequency_cm-1": 42, "symmetry": "Au", "relative_intensity": null, "raman_active": false, "kinetic_energy": "F 67%, Ba 30%"}, {"frequency_cm-1": 65, "symmetry": "B1g", "relative_intensity": null, "raman_active": true, "kinetic_energy": "Ba 86%"}, {"frequency_cm-1": 67, "symmetry": "Au", "relative_intensity": null, "raman_active": false, "kinetic_energy": "Ba 61%, F 38%"}, {"frequency_cm-1": 78, "symmetry": "Ag", "relative_intensity": null, "raman_active": true, "kinetic_energy": "Ba 86%"}, {"frequency_cm-1": 89, "symmetry": "B3u (∥ a)", "relative_intensity": 3, "raman_active": false, "kinetic_energy": "F 74%, Ba 26%", "motion": "turns BeF₄ groups"}, {"frequency_cm-1": 98, "symmetry": "Ag", "relative_intensity": null, "raman_active": true, "kinetic_energy": "Ba 83%, F 17%"}, {"frequency_cm-1": 100, "symmetry": "B2g", "relative_intensity": null, "raman_active": true, "kinetic_energy": "Ba 70%, F 25%"}, {"frequency_cm-1": 101, "symmetry": "B1g", "relative_intensity": null, "raman_active": true, "kinetic_energy": "F 99%", "motion": "turns BeF₄ groups"}, {"frequency_cm-1": 103, "symmetry": "B3g", "relative_intensity": null, "raman_active": true, "kinetic_energy": "F 75%, Ba 25%", "motion": "turns BeF₄ groups"}, {"frequency_cm-1": 116, "symmetry": "B1u (∥ c)", "relative_intensity": 0, "raman_active": false, "kinetic_energy": "Ba 97%"}, {"frequency_cm-1": 117, "symmetry": "B2g", "relative_intensity": null, "raman_active": true, "kinetic_energy": "F 90%", "motion": "turns BeF₄ groups"}, {"frequency_cm-1": 118, "symmetry": "B3u (∥ a)", "relative_intensity": 2, "raman_active": false, "kinetic_energy": "Ba 59%, F 36%"}, {"frequency_cm-1": 126, "symmetry": "B1u (∥ c)", "relative_intensity": 8, "raman_active": false, "kinetic_energy": "F 82%"}, {"frequency_cm-1": 134, "symmetry": "Au", "relative_intensity": null, "raman_active": false, "kinetic_energy": "F 96%", "motion": "turns BeF₄ groups"}, {"frequency_cm-1": 137, "symmetry": "B2u (∥ b)", "relative_intensity": 16, "raman_active": false, "kinetic_energy": "F 79%, Ba 19%"}, {"frequency_cm-1": 139, "symmetry": "B3g", "relative_intensity": null, "raman_active": true, "kinetic_energy": "F 95%", "motion": "turns BeF₄ groups"}, {"frequency_cm-1": 139, "symmetry": "B1g", "relative_intensity": null, "raman_active": true, "kinetic_energy": "F 83%", "motion": "shifts BeF₄ groups"}, {"frequency_cm-1": 145, "symmetry": "B3g", "relative_intensity": null, "raman_active": true, "kinetic_energy": "F 93%", "motion": "shifts BeF₄ groups"}, {"frequency_cm-1": 147, "symmetry": "B2g", "relative_intensity": null, "raman_active": true, "kinetic_energy": "Ba 94%"}, {"frequency_cm-1": 147, "symmetry": "B3u (∥ a)", "relative_intensity": 3, "raman_active": false, "kinetic_energy": "F 71%, Ba 23%", "motion": "shifts BeF₄ groups"}, {"frequency_cm-1": 157, "symmetry": "Au", "relative_intensity": null, "raman_active": false, "kinetic_energy": "F 91%", "motion": "turns BeF₄ groups"}, {"frequency_cm-1": 158, "symmetry": "B1u (∥ c)", "relative_intensity": 23, "raman_active": false, "kinetic_energy": "F 69%, Ba 26%"}, {"frequency_cm-1": 158, "symmetry": "Ag", "relative_intensity": null, "raman_active": true, "kinetic_energy": "F 88%", "motion": "shifts BeF₄ groups"}, {"frequency_cm-1": 161, "symmetry": "B2g", "relative_intensity": null, "raman_active": true, "kinetic_energy": "F 68%, Ba 26%", "motion": "shifts BeF₄ groups"}, {"frequency_cm-1": 161, "symmetry": "B1g", "relative_intensity": null, "raman_active": true, "kinetic_energy": "F 96%", "motion": "turns BeF₄ groups"}, {"frequency_cm-1": 178, "symmetry": "B3u (∥ a)", "relative_intensity": 25, "raman_active": false, "kinetic_energy": "F 68%, Ba 29%"}, {"frequency_cm-1": 180, "symmetry": "B2u (∥ b)", "relative_intensity": 1, "raman_active": false, "kinetic_energy": "F 99%", "motion": "turns BeF₄ groups"}, {"frequency_cm-1": 193, "symmetry": "Ag", "relative_intensity": null, "raman_active": true, "kinetic_energy": "F 82%", "motion": "shifts BeF₄ groups"}, {"frequency_cm-1": 194, "symmetry": "B2g", "relative_intensity": null, "raman_active": true, "kinetic_energy": "F 92%", "motion": "shifts BeF₄ groups"}, {"frequency_cm-1": 210, "symmetry": "B1u (∥ c)", "relative_intensity": 0, "raman_active": false, "kinetic_energy": "F 91%", "motion": "shifts BeF₄ groups"}, {"frequency_cm-1": 256, "symmetry": "B1u (∥ c)", "relative_intensity": 0, "raman_active": false, "kinetic_energy": "F 96%", "motion": "bends BeF₄ groups"}, {"frequency_cm-1": 263, "symmetry": "B2g", "relative_intensity": null, "raman_active": true, "kinetic_energy": "F 97%", "motion": "bends BeF₄ groups"}, {"frequency_cm-1": 263, "symmetry": "Ag", "relative_intensity": null, "raman_active": true, "kinetic_energy": "F 100%", "motion": "bends BeF₄ groups"}, {"frequency_cm-1": 281, "symmetry": "B3g", "relative_intensity": null, "raman_active": true, "kinetic_energy": "F 100%", "motion": "bends BeF₄ groups"}, {"frequency_cm-1": 283, "symmetry": "B1g", "relative_intensity": null, "raman_active": true, "kinetic_energy": "F 100%", "motion": "bends BeF₄ groups"}, {"frequency_cm-1": 286, "symmetry": "B2u (∥ b)", "relative_intensity": 0, "raman_active": false, "kinetic_energy": "F 100%", "motion": "bends BeF₄ groups"}, {"frequency_cm-1": 290, "symmetry": "B3u (∥ a)", "relative_intensity": 0, "raman_active": false, "kinetic_energy": "F 99%", "motion": "bends BeF₄ groups"}, {"frequency_cm-1": 294, "symmetry": "Au", "relative_intensity": null, "raman_active": false, "kinetic_energy": "F 100%", "motion": "bends BeF₄ groups"}, {"frequency_cm-1": 363, "symmetry": "Au", "relative_intensity": null, "raman_active": false, "kinetic_energy": "F 92%", "motion": "bends BeF₄ groups"}, {"frequency_cm-1": 366, "symmetry": "B2u (∥ b)", "relative_intensity": 3, "raman_active": false, "kinetic_energy": "F 92%", "motion": "bends BeF₄ groups"}, {"frequency_cm-1": 375, "symmetry": "B1u (∥ c)", "relative_intensity": 3, "raman_active": false, "kinetic_energy": "F 92%", "motion": "bends BeF₄ groups"}, {"frequency_cm-1": 386, "symmetry": "B1g", "relative_intensity": null, "raman_active": true, "kinetic_energy": "F 94%", "motion": "bends BeF₄ groups"}, {"frequency_cm-1": 388, "symmetry": "B3g", "relative_intensity": null, "raman_active": true, "kinetic_energy": "F 94%", "motion": "bends BeF₄ groups"}, {"frequency_cm-1": 391, "symmetry": "Ag", "relative_intensity": null, "raman_active": true, "kinetic_energy": "F 94%", "motion": "bends BeF₄ groups"}, {"frequency_cm-1": 392, "symmetry": "B2g", "relative_intensity": null, "raman_active": true, "kinetic_energy": "F 93%", "motion": "bends BeF₄ groups"}, {"frequency_cm-1": 393, "symmetry": "B3u (∥ a)", "relative_intensity": 0, "raman_active": false, "kinetic_energy": "F 90%", "motion": "bends BeF₄ groups"}, {"frequency_cm-1": 406, "symmetry": "B1u (∥ c)", "relative_intensity": 0, "raman_active": false, "kinetic_energy": "F 96%", "motion": "bends BeF₄ groups"}, {"frequency_cm-1": 406, "symmetry": "Ag", "relative_intensity": null, "raman_active": true, "kinetic_energy": "F 92%", "motion": "bends BeF₄ groups"}, {"frequency_cm-1": 407, "symmetry": "B3u (∥ a)", "relative_intensity": 5, "raman_active": false, "kinetic_energy": "F 91%", "motion": "bends BeF₄ groups"}, {"frequency_cm-1": 428, "symmetry": "B2g", "relative_intensity": null, "raman_active": true, "kinetic_energy": "F 95%", "motion": "bends BeF₄ groups"}, {"frequency_cm-1": 567, "symmetry": "B3u (∥ a)", "relative_intensity": 0, "raman_active": false, "kinetic_energy": "F 100%", "motion": "stretches Be–F symmetrically"}, {"frequency_cm-1": 572, "symmetry": "B1u (∥ c)", "relative_intensity": 0, "raman_active": false, "kinetic_energy": "F 100%", "motion": "stretches Be–F symmetrically"}, {"frequency_cm-1": 572, "symmetry": "B2g", "relative_intensity": null, "raman_active": true, "kinetic_energy": "F 100%", "motion": "stretches Be–F symmetrically"}, {"frequency_cm-1": 574, "symmetry": "Ag", "relative_intensity": null, "raman_active": true, "kinetic_energy": "F 100%", "motion": "stretches Be–F symmetrically"}, {"frequency_cm-1": 778, "symmetry": "B2u (∥ b)", "relative_intensity": 98, "raman_active": false, "kinetic_energy": "Be 84%, F 16%", "motion": "stretches Be–F antisymmetrically"}, {"frequency_cm-1": 778, "symmetry": "Au", "relative_intensity": null, "raman_active": false, "kinetic_energy": "Be 84%, F 16%", "motion": "stretches Be–F antisymmetrically"}, {"frequency_cm-1": 795, "symmetry": "B1g", "relative_intensity": null, "raman_active": true, "kinetic_energy": "Be 84%, F 16%", "motion": "stretches Be–F antisymmetrically"}, {"frequency_cm-1": 796, "symmetry": "B3g", "relative_intensity": null, "raman_active": true, "kinetic_energy": "Be 84%, F 16%", "motion": "stretches Be–F antisymmetrically"}, {"frequency_cm-1": 802, "symmetry": "B1u (∥ c)", "relative_intensity": 100, "raman_active": false, "kinetic_energy": "Be 82%, F 18%", "motion": "stretches Be–F antisymmetrically"}, {"frequency_cm-1": 805, "symmetry": "B3u (∥ a)", "relative_intensity": 16, "raman_active": false, "kinetic_energy": "Be 80%, F 20%", "motion": "stretches Be–F antisymmetrically"}, {"frequency_cm-1": 820, "symmetry": "Ag", "relative_intensity": null, "raman_active": true, "kinetic_energy": "Be 82%, F 18%", "motion": "stretches Be–F antisymmetrically"}, {"frequency_cm-1": 848, "symmetry": "Ag", "relative_intensity": null, "raman_active": true, "kinetic_energy": "Be 82%, F 18%", "motion": "stretches Be–F antisymmetrically"}, {"frequency_cm-1": 854, "symmetry": "B2g", "relative_intensity": null, "raman_active": true, "kinetic_energy": "Be 81%, F 19%", "motion": "stretches Be–F antisymmetrically"}, {"frequency_cm-1": 870, "symmetry": "B3u (∥ a)", "relative_intensity": 95, "raman_active": false, "kinetic_energy": "Be 82%, F 17%", "motion": "stretches Be–F antisymmetrically"}, {"frequency_cm-1": 873, "symmetry": "B2g", "relative_intensity": null, "raman_active": true, "kinetic_energy": "Be 83%, F 17%", "motion": "stretches Be–F antisymmetrically"}, {"frequency_cm-1": 941, "symmetry": "B1u (∥ c)", "relative_intensity": 0, "raman_active": false, "kinetic_energy": "Be 81%, F 19%", "motion": "stretches Be–F antisymmetrically"}]}, "structure": {"cell": {"a": 8.874, "b": 5.261, "c": 7.042}, "sites": [["Ba", "4c", 0.1874, 0.25, 0.1544], ["Be", "4c", 0.0539, 0.25, 0.6937], ["F", "4c", 0.1738, 0.25, 0.5361], ["F", "4c", 0.389, 0.25, 0.8715], ["F", "8d", 0.08, 0.0121, 0.8211]], "relaxed_in": "r²SCAN", "starting_structure": "a measured one from the Crystallography Open Database"}, "ground_state": {"method": "r²SCAN", "program": "dft", "energy_above_hull_meV_per_atom": 0, "magnetic_order": "none"}, "notes_on_the_results": {"notes": ["The second strongest line, at 778 cm⁻¹, is 98% as strong as the strongest, so a small error could make them change places.", "The Born charges, as means over directions and each element's atoms, are 2.64 for Ba, 1.80 for Be and −1.11 for F. A line's dipole needn't follow from the mean Born charges, since their principal values run from −1.51 to −0.86 for F.", "The polar mode at 21 cm⁻¹ is so soft that a small error in the forces would move it far.", "The lowest vibration at Γ, at 21 cm⁻¹, is too near zero to tell whether the crystal would distort."]}, "run_times": {"this_property": ["r²SCAN DFPT Γ-point phonons, permittivity and Born charges with their ground state (24 atoms, 36 k-points, further k-points of its own for the field's response): 48 s on 16 vCPUs (AMD EPYC)."]}}